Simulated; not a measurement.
{"formula": "InSe", "space_group": "Pmmn", "property": "orbital make-up of the electronic states", "method": {"name": "r²SCAN+rVV10, with Löwdin's projections of the states", "program": "our DFT code", "known_error": "In our tests on 61 crystals, our DFT code and VASP agreed within 0.05 eV on a centre and 1 point on a share nine times in ten, but another choice of orbitals often changes a share by 10 to 60% of itself, and typically moves a centre by 0.1 eV, or by 0.3 for an early metal's d and 0.7 for a metal's p."}, "notes": ["Our DFT code projects the states on free atoms' orbitals, made orthogonal by Löwdin's method, and our own script averages over energy, so counts and shares are approximate.", "A shell's centre is the mean energy of the middle 80% of its filled states, over all its element's atoms, and its marks are the means around their 10% and 90% points. Its count includes its share of the bonds, so a formally empty shell has one too.", "Energies are from the Fermi level, and states are counted down to −17 eV. A shell may have gaps between its marks, so its centre is a mean and needn't be a level. Weight in a distant band can pull a mark far out, and the centre too.", "Densities of states are of both spins, and are converged to about 5%, except beside narrow peaks and in dips. Those at the Fermi level are averaged over about 0.1 eV, so beside a steep edge they take in its tail.", "The rest of the states lies in shells that aren't named, such as most elements' outer s, or in no orbital, as between the atoms.", "These states are calculated without spin–orbit coupling, which would split In 5p and Se 4p."], "caution": "The crystal's structure or ground state is in some doubt; see the notes after the results.", "values": {"filled_shells": {"In 5s": {"electrons_per_atom": 1.2, "centre_eV": -5.59, "lower_mark_eV": -9.9, "upper_mark_eV": -1.4}, "In 5p": {"electrons_per_atom": 1.6, "centre_eV": null, "lower_mark_eV": null, "upper_mark_eV": -1.7}, "Se 4p": {"electrons_per_atom": 4.5, "centre_eV": -3.39, "lower_mark_eV": -6.3, "upper_mark_eV": -1.7}}, "states_at_the_fermi_level_per_eV_per_atom": 0.14, "mean_states_per_eV_per_atom_in_ranges_from_the_fermi_level": {"−1.5 to 0 eV": 0.18, "−0.3 to 0 eV": 0.12, "0 to 0.3 eV": 0.19, "0 to 1.5 eV": 0.19}, "shares_at_the_fermi_level_percent": {"In 5s": 40, "Se 4p": 31, "In 5p": 23, "the rest": 6}, "states_at_the_fermi_level_per_eV_per_atom_of_its_element": {"In 5s": 0.11, "In 5p": 0.065, "Se 4p": 0.086}}, "structure": {"origin_choice": 2, "cell": {"a": 4.088, "b": 14.727, "c": 5.464}, "sites": [["In", "2a", 0.25, 0.25, 0.2205], ["In", "4e", 0.25, 0.5467, 0.3324], ["Se", "2b", 0.25, 0.75, 0.4835], ["Se", "4e", 0.25, 0.1013, 0.9763]], "relaxed_in": "r²SCAN+rVV10", "starting_structure": "a calculated one from the Alexandria database"}, "ground_state": {"method": "r²SCAN+rVV10", "program": "our DFT code", "energy_above_hull_meV_per_atom": 72, "magnetic_order": "none"}, "notes_on_the_results": {"notes": ["Part of In 5p lies far down, among the s bands, which pull its lower mark down to −13.6 eV, and can pull its centre too, which comes out at −5.14 eV, so neither is given as a value.", "Within 1.5 eV of the Fermi level the density of states, per eV and atom and averaged over about 0.1 eV, is highest (0.66) at the lower end of that range. Within 1.5 eV of the Fermi level it is lowest (0.091) at +1.10 eV.", "The remaining notes are on the crystal's structure and ground state.", "The crystal lies 72 meV per atom above another structure of this formula, one from the Materials Project in space group R3m."]}, "run_times": {"this_property": ["Our DFT code, r²SCAN+rVV10 single point with density of states (12 atoms, 189 k-points, 960-point k-mesh for the density of states): 59 s on 16 vCPUs (Intel Xeon)."]}}